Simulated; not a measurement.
{"formula": "Ba2SnO2Se2", "space_group": "I4/mmm", "property": "lattice thermal conductivity", "of": {"temperature_K": 600}, "method": {"name": "the phonons' Boltzmann equation with three-phonon, four-phonon and isotope scattering, and wave-like tunnelling between branches, on forces from r²SCAN", "program": "The DFT code, phono3py 4.13 and FourPhonon 1.3, with our own scripts for the force constants", "known_error": "In our tests near 300 K, some in PBEsol, crystals that were too anharmonic for this method or had imaginary modes came out at 0.3 to 4 times the measured value."}, "notes": ["The crystal is taken as perfectly ordered, and any mixing of its elements on one kind of site, as in a solid solution, would usually lower the conductivity, and greatly if their masses differ widely.", "Wavevectors q are in the reciprocal axes of the conventional cell.", "The values leave out spin–orbit coupling.", "The remaining notes are on the crystal's structure and ground state.", "With spin–orbit coupling a gap in r²SCAN is usually too narrow, so it needn't be nearer the real one than the gap without."], "caution": "Some of these results are doubtful; see the notes after them.", "values": {"conductivity_W_per_m_K": null}, "structure": {"cell": {"a": 4.44, "c": 16.037}, "sites": [["Ba", "4e", 0, 0, 0.3802], ["Sn", "2a", 0, 0, 0], ["O", "4c", 0, 0.5, 0], ["Se", "4e", 0, 0, 0.164]], "relaxed_in": "r²SCAN", "starting_structure": "a calculated one from the Alexandria database"}, "ground_state": {"method": "r²SCAN", "program": "dft", "energy_above_hull_meV_per_atom": 88, "magnetic_order": "none"}, "notes_on_the_results": {"notes": ["The conductivity isn't settled, since at 600 K the calculated widths of its phonons are on average 12.3% of their frequencies, and we trust this perturbation theory only up to 8%. The fitted force constants give no imaginary phonon.", "The solution itself came to 2.03 W/(m K), as a mean over directions. That and the figures below may be far off, and count as no values. In our tests, crystals that were too anharmonic mostly came out at 0.4 to 0.9 times their measured conductivities, but CuI at 4 times. The force constants were fitted to the forces in 98 randomly displaced supercells, with Born charges found by perturbation theory with r²SCAN.", "By direction, the solution came to 2.63 W/(m K) in the plane of a and b, and 0.81 along c.", "The heat capacity is 1.80 MJ/(m³ K). In displacements as large as classical thermal motion's, the cubic forces are 27% of the harmonic ones. The strongest bonds set that figure, which says little of a loosely held atom. Over all the modes, most of which carry little heat, the phonons' widths are on average 12.3% of their frequencies. Four-phonon collisions make 16% of the scattering of those that carry the heat.", "Half of the heat is carried by phonons below 41 cm⁻¹, and nine tenths below 122, in a spectrum that reaches 443. Half is carried by free paths of over 16 nm, in modes that hold 0.91% of the heat capacity. Half is carried by phonons that are faster than 2.5 km/s, and half by those that live longer than 5.4 ps. These medians follow whichever modes still carry the heat, so more scattering can raise them. Those figures are of the mean over directions. In the worst one, half of the heat is carried by modes that hold 0.04% of the heat capacity, and the carriers' velocities have a median component that way of 1.3 km/s, and their lifetimes a median of 12 ps. In the best, those are 0.63%, 2.2 km/s and 3.8 ps.", "By frequency, in steps of 20 cm⁻¹ from zero, the shares of the heat are 16, 33, 17, 11, 9, 3, 2, 3 and 1%, with 5% above 180. By branch, counted from the lowest at each wavevector, the first 6 carry 26, 31, 18, 5, 5 and 3%, and the other 15 together 13%.", "These are the 8 modes with the largest shares of the heat on this mesh of 1,350 wavevectors, each with its number of equivalent wavevectors, its frequency, speed and lifetime, and their joint share: branch 2 at q = (1/15, 0, 1/3), ×8, 21 cm⁻¹, 3.2 km/s, 34 ps, 5.4%; branch 1 at q = (1/15, 0, 0), ×4, 8 cm⁻¹, 1.8 km/s, 220 ps, 4.9%; branch 2 at q = (0, 0, 1/3), ×2, 10 cm⁻¹, 1.3 km/s, 280 ps, 2.6%; branch 1 at q = (0, 0, 1/3), ×2, 10 cm⁻¹, 1.3 km/s, 280 ps, 2.6%; branch 3 at q = (1/15, 1/15, 1/3), ×8, 39 cm⁻¹, 4.8 km/s, 7.8 ps, 2.4%; branch 2 at q = (1/15, 0, 0), ×4, 18 cm⁻¹, 3.6 km/s, 26 ps, 2.3%; branch 1 at q = (1/15, 0, 2/3), ×8, 25 cm⁻¹, 2.6 km/s, 30 ps, 2.2%; branch 3 at q = (1/15, 0, 1/3), ×8, 27 cm⁻¹, 3.0 km/s, 13 ps, 1.8%. The modes nearest Γ also stand for the longer waves that the mesh misses, so their shares, and those of the lowest frequencies, depend on the mesh. The four-phonon rates are sampled at random, so the lifetime and share of a mode that is scattered mostly that way can be far off.", "It would be 18% higher without four-phonon scattering, the same with one isotope of each element, and the same by relaxation times. Tunnelling between modes gives 14% of it, or 0.28 W/(m K), which is left out of the shares of the heat above. Our own correction for the longest sound waves, which phono3py's mesh samples poorly, gives 10% of the conductivity. In grains of 100 nm, whose walls scatter every phonon, it is 1.57 W/(m K), or 77% as much. That includes 0.27 W/(m K) of tunnelling, which was calculated again with the walls' scattering added to the modes' widths. Of the heat in those grains, tunnelling aside, half is carried below 56 cm⁻¹ and nine tenths below 144, and the lowest three branches carry 67%. With tunnelling, the conductivity within such a grain is 2.11 W/(m K) along a, 2.11 along b and 0.49 along c. Tunnelling isn't calculated again for the mean values without four-phonon scattering and with one isotope of each element, but is held at 0.28 W/(m K).", "By the fitted force constants, the lowest optical mode at Γ is 62 cm⁻¹, moving the atoms mostly perpendicular to c, with 66% of its kinetic energy on Ba and 34% on Se; and the lowest mode of the waves that double the cell, at the zone-boundary point q = (0, 0, 1), is 20 cm⁻¹, moving the atoms mostly perpendicular to c, with 47% of its kinetic energy on Ba, 28% on Se and 20% on Sn. Under 40 cm⁻¹ the fit can be off by tens of cm⁻¹, and can hide a weak instability. A mode can be low because its atoms are heavy, so these shares needn't show which atom is held most loosely.", "At 600 K its phonons are strongly damped. Heat then also shifts their frequencies, which is left out, and can change the value by a third or more.", "A separate calculation of its harmonic spectrum, by frozen waves, found no imaginary mode at its own wavevectors.", "The remaining notes are on the crystal's structure and ground state.", "In r²SCAN, a gap as narrow as this crystal's is often half the real one, or less."]}, "run_times": {"this_property": ["Drawing of randomly displaced supercells: 1 s on 4 vCPUs (Intel Xeon).", "r²SCAN single point, 102 runs: from 7 s (21 atoms, 36 k-points) to 33 s (35 atoms, 3×3×3 k-mesh) on 16 vCPUs, summing to 23 min.", "r²SCAN DFPT permittivity and Born charges with their ground state (7 atoms, 243 k-points, further k-points of its own for the field's response): 34 s on 16 vCPUs (Intel Xeon).", "phono3py and FourPhonon, phonon Boltzmann transport with three-phonon scattering and randomly sampled four-phonon processes, after a fit of force constants to given forces (7 atoms, 1,350 three-phonon q-points): 3.0 min on 16 vCPUs (AMD EPYC).", "Together these used 7.2 vCPU-hours."]}}